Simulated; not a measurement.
{"formula": "Ba6Ag2Al", "space_group": "Immm", "property": "Bader charges", "method": {"name": "r²SCAN, with Bader's analysis of the density", "program": "our DFT code", "known_error": "In our tests on over 100 crystals, our DFT code's and VASP's mean charges of an element differed by 0.01 e in the median, and by about 0.3 e at most, in perchlorates, where our DFT code's match a calculation with all the electrons."}, "notes": ["Sites are numbered by element in the order of the structure's list, and are given only where an element's atoms differ by 0.05 e or more.", "A Bader charge is not an oxidation state: in a salt it's usually smaller, and in an alloy it also counts how the atoms share the space.", "Our own script averages the atoms' charges, and gives any maximum of the density on a bond between two like atoms of a non-metal or metalloid to those atoms.", "Electrons between the atoms, as in an electride, count as an atom's unless the density has a maximum there.", "The remaining notes are on the crystal's structure and ground state.", "r²SCAN can give a metal moments that are too large, or that the real one lacks, and can choose the wrong order."], "structure": {"cell": {"a": 11.037, "b": 11.853, "c": 12.053}, "sites": [["Ba", "8l", 0, 0.323, 0.2466], ["Ba", "8m", 0.1899, 0, 0.1598], ["Ba", "8n", 0.2745, 0.3305, 0], ["Ag", "4g", 0, 0.1807, 0], ["Ag", "4i", 0, 0, 0.3823], ["Al", "2b", 0, 0.5, 0.5], ["Al", "2d", 0.5, 0, 0.5]], "relaxed_in": "r²SCAN", "starting_structure": "a guess, made by putting other elements into a known structure and scaling its cell"}, "values": {"mean_charges_e": {"Ba": 0.84, "Ag": -1.36, "Al": -2.04}, "charges_of_unlike_sites_e": {"Ba1": 0.77, "Ba2": 0.87, "Ba3": 0.89, "Ag1": -1.42, "Ag2": -1.29, "Al1": -2.14, "Al2": -1.95}, "mean_basin_volumes_Å3": {"Ba": 39.7, "Ag": 43.0, "Al": 62.4}, "electrons_outside_the_atoms_per_formula_unit": 0.3}, "ground_state": {"method": "r²SCAN", "program": "our DFT code", "energy_above_hull_meV_per_atom": 23, "magnetic_order": "ferromagnetic"}, "notes_on_the_results": {"notes": ["The density has maxima away from the nuclei, whose 0.30 electrons per formula unit belong to no atom.", "The remaining notes are on the crystal's structure and ground state.", "Another structure of this formula, one from Alexandria in space group Fmmm, lies 8 meV per atom below the crystal."]}, "run_times": {"this_property": ["Our DFT code, r²SCAN single point with Bader charges, 2 runs (18 atoms, 108 k-points, spin-polarised): 7.0 to 15 min each on 16 vCPUs (Intel Xeon)."]}}